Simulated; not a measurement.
{"formula": "La2MgZrO6", "space_group": "P2_1/c", "property": "large polarons", "method": {"name": "r²SCAN, by Fröhlich's model and Feynman's solution of it, from the band masses, the Born charges and the vibrations at Γ", "program": "dft", "known_error": "In our tests on six simple semiconductors and halides, the electrons' coupling lay within 20% of the value that follows from measurements in five (listed by Devreese, arXiv:cond-mat/0004497) and was half of it in CuCl (whose measured phonon we took from memory), and holes, edges of d or f bands and compounds of Pb, Bi or Po weren't tested."}, "notes": ["Masses are in electron masses, at the polar phonons' energy from each band edge, and α is the Fröhlich coupling. The model leaves out short-range forces, which can trap a carrier whatever its α.", "Here k is in the reciprocal vectors of the cell that is given.", "The remaining notes are on the crystal's structure and ground state.", "The gap in r²SCAN is typically 20 to 30% too narrow, by our tests."], "structure": {"cell": {"a": 5.671, "b": 5.784, "c": 9.856, "beta": 124.85}, "sites": [["La", "4e", 0.2377, 0.0435, 0.7488], ["Mg", "2a", 0, 0, 0], ["Zr", "2d", 0.5, 0, 0.5], ["O", "4e", 0.1548, 0.2035, 0.4498], ["O", "4e", 0.2432, 0.7061, 0.4471], ["O", "4e", 0.348, 0.0315, 0.2507]], "relaxed_in": "r²SCAN", "starting_structure": "a calculated one from the Alexandria database"}, "values": {"electron_frohlich_coupling": null, "electron_polaron_binding_meV": null, "electron_polaron_mass_m_e": null, "hole_frohlich_coupling": null, "hole_polaron_binding_meV": null, "hole_polaron_mass_m_e": null, "mean_longitudinal_polar_phonon_meV": 66}, "ground_state": {"method": "r²SCAN", "program": "dft", "energy_above_hull_meV_per_atom": 4, "magnetic_order": "none"}, "notes_on_the_results": {"notes": ["ε∞ is 4.39 and ε₀ is 27.7, and 1/ε∞ − 1/ε₀, as a mean over directions, is 0.192. The longitudinal polar modes that screen most lie between 36 and 80 meV.", "Electrons, at Γ: the conductivity mass is 3.3, and α uses ⟨√m⟩² = 4.0. Summed over the polar modes, α is 5.55, and with a mean phonon of 67 meV the length √(ħ/2mω) is 3.8 Å. The polaron is bound by 408 meV, and its mass is 34. With the band's anisotropy, the coupling is taken to add to the polaron's mass as α = 6.58 would in a round band. By direction and band, the masses run from about 1.9 to 15 or more, so one mass stands for them only roughly. The polaron's binding and mass are unsure, since so strongly coupled a carrier may well trap itself and hop, which a large polaron's model doesn't describe. None of these numbers for the electrons counts as a value, since in r²SCAN another valley at the zone-boundary point k = (0.5, 0, 0), or a flat stretch of the band, lies within 0.05 eV of their edge, and the model leaves that out.", "Holes, at the zone-boundary point k = (0.5, 0, 0): the conductivity mass is 2.1, and α uses ⟨√m⟩² = 2.4. Summed over the polar modes, α is 4.32, and with a mean phonon of 67 meV the length √(ħ/2mω) is 4.9 Å. The polaron is bound by 306 meV, and its mass is 7.9. With the band's anisotropy, the coupling is taken to add to the polaron's mass as α = 4.90 would in a round band. By direction and band, the masses run from about 1.3 to 5.5 or more, so one mass stands for them only roughly. So heavy a carrier, with so short a length, may really be a small polaron, which this model doesn't describe. None of these numbers for the holes counts as a value, since in r²SCAN another valley at a point near k = (0.29, 0.09, −0.3), or a flat stretch of the band, lies within 0.05 eV of their edge, and the model leaves that out."]}, "run_times": {"this_property": ["r²SCAN DFPT Γ-point phonons, permittivity and Born charges with their ground state (20 atoms, 36 k-points, further k-points of its own for the field's response): 30 s on 16 vCPUs (AMD EPYC).", "r²SCAN single point with band energies, 3 runs (20 atoms, 36 k-points): from 6 s (bands at 34 k-points) to 13 s (bands at 105 k-points) on 16 vCPUs, summing to 29 s.", "r²SCAN single point with band energies, 5 runs (20 atoms, 36 k-points): from 10 s (bands at 14 k-points) to 15 s (bands at 15 k-points) on 4 vCPUs (AMD EPYC), summing to 64 s.", "Together these used 20 vCPU-minutes."]}}